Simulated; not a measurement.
{"formula": "TiRhPdZn", "space_group": "I-4m2", "property": "optical response and colour of a metal", "method": {"name": "r²SCAN", "program": "dft", "known_error": "In our tests on 21 metals, its reflectance near 633 nm missed the measured one by 4 percentage points in the median, but by 19 to 28 in copper, TiN and AuAl₂, and in an earlier test by 38 in VN."}, "notes": ["The spectrum is that of independent particles, without local fields or spin–orbit coupling. The free electrons' damping isn't calculated, but taken as 0.1 eV. The transitions between bands are smeared by 0.1 eV, and their lifetimes, which would smooth peaks and dips, are left out.", "A reflectance is a flat surface's at normal incidence, and the colour is that of its mirror reflection in daylight. They and ε are means over polarisations. The film is free-standing and has that mean ε, and the sunlight is AM1.5G. The sphere is far smaller than the wavelength, and a value for a range is a mean over photon energy. The dip is the lowest clear local minimum from 390 to 750 nm, and its place is only rough.", "The lowest plasmon is taken as the first energy at which ε₁ rises through zero with an ε₂ under 2, or under 5 if that zero is sharp. The strongest peak of energy loss can lie far higher. Over 8 eV ε₁ often grazes zero, so the plasmon can be many eV wide, and another zero could have counted. Its energy hasn't been tested against measurement."], "structure": {"cell": {"a": 4.054, "c": 6.91}, "sites": [["Ti", "2a", 0, 0, 0], ["Rh", "2c", 0, 0.5, 0.25], ["Pd", "2d", 0, 0.5, 0.75], ["Zn", "2b", 0, 0, 0.5]], "relaxed_in": "r²SCAN", "starting_structure": "a calculated one from the Alexandria database"}, "values": {"unscreened_plasma_energy_of_free_electrons_eV": 4.45, "least_unscreened_plasma_energy_over_polarisations_eV": 2.24, "polarisation_of_plasmon_and_onset": "along c", "lowest_plasmon_eV": 12.91, "interband_onset_eV": null, "reflectance_percent": {"450 nm": 52, "550 nm": 52, "633 nm": 53, "650 nm": 54}, "permittivity_at_633_nm": {"ε1": 4.3, "ε2": 25}, "dip_in_reflectance": {"wavelength_nm": 480, "reflectance_percent": 50}, "interband_ε2": {"0.5 eV": 22, "0.75 eV": 31, "1 eV": 31, "1.25 eV": 25, "1.5 eV": 27, "2 eV": 24, "3 eV": 22, "5 eV": 7.4}, "colour_CIELAB": {"L*": 77, "a*": 1, "b*": 0, "C*": 1}, "sunlight_absorbed_by_an_opaque_piece_percent": 42, "daylight_through_a_10_nm_film_percent": 20, "width_of_hyperbolic_range_eV": 0.21, "absorption_of_a_small_sphere_in_water_um2_per_um3": {"400 to 700 nm": 11, "700 to 1350 nm": 4.8}, "mean_interband_ε2_from_800_to_2500_nm": 28}, "ground_state": {"method": "r²SCAN", "program": "dft", "energy_above_hull_meV_per_atom": 19, "magnetic_order": "none"}, "notes_on_the_results": {"notes": ["The free electrons' plasma energy is 4.45 eV (2.2 across c and 7.0 along c). The plasmon is given for light polarised along c, where the crystal conducts best. That polarisation's ε₁ first rises through zero at 1.67 eV, but with an ε₂ of 14 that is too damped to count as a plasmon. The lowest zero that is sharp, or has little loss, is the plasmon at 12.91 eV.", "Up to 8 eV, the mean ε₂ of the transitions between bands has a local peak of 32 at 0.9 eV. For light polarised along c, the ε₂ of the transitions between bands is already over 1 at 0.3 eV, the lowest energy that is looked at, so no onset is given. A clear window, in which it stays under 1 just above the plasmon, is looked for only where the plasmon lies under 5 eV.", "At 633 nm, by axis, ε is 4.9 + 29i across c and 3.2 + 15i along c. Depending on the polarisation, it reflects 57% across c and 45% along c, a contrast of 12 points.", "The absorption of a small sphere of it in water has no strong, clear peak between 0.5 and 5 eV, but rises to 72 μm² per μm³ by 5 eV. The sphere's plasmon needs ε₁ near −3.5 and a small ε₂.", "From 0.52 eV to 0.73 eV the crystal is hyperbolic: ε₁ is negative for one polarisation and positive for another, and in both larger in size than ε₂. The loss matters least at 0.63 eV, where ε is 35 + 32i across c and −94 + 35i along c. Its lower end is set by the positive ε₁, and just beyond it ε is 30 + 30i across c. Its upper end is set by the positive ε₁, and just beyond it ε is 36 + 36i across c."]}, "run_times": {"this_property": ["r²SCAN single point with independent-particle optics (4 atoms, 1,024 k-points, 64 bands, k·p interpolation between the k-points): 41 s on 4 vCPUs (AMD EPYC)."]}}